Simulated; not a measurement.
{"formula": "AcI2F", "space_group": "R3m", "property": "refractive index and optical absorption", "method": {"name": "r²SCAN+rVV10 by independent particles, moved to HSE06's gap, without excitons, local fields, phonons or spin–orbit coupling", "program": "dft", "known_error": "In our tests on 54 crystals with direct gaps over 1.2 eV, it missed the refractive index measured below the gap by 3% on average, while Abbe numbers were about a quarter too high, and absorption near the edge was often only half the measured."}, "notes": ["Local fields would lower the index and the absorption most for light polarised perpendicular to its layers. In our tests on four layered semiconductors, that index less the one within the layers was 0.2 to 0.6 too high, so a large birefringence may be half the real one, and a small one many times too small or of the wrong sign.", "The onsets rest on HSE06's gap, which is too narrow in such halides, and leave out excitons, which lower a real edge and so take back part of that error. In our tests on five, that gap lay from 1.5 eV under the measured edge of absorption to 0.3 above it.", "The remaining notes are on the crystal's structure and ground state.", "The gap of a halide in r²SCAN+rVV10 is typically 25 to 35% too narrow, by our tests.", "With spin–orbit coupling a gap in r²SCAN+rVV10 is usually too narrow, so it needn't be nearer the real one than the gap without."], "caution": "Some of these results are doubtful; see the notes after them.", "values": {"refractive_index_at_long_wavelengths": 2.01, "electronic_permittivity": 4.03, "refractive_index_at_589_nm": 2.06, "refractive_index_at_589_nm_by_polarisation": {"across c": 2.04, "along c": 2.1}, "birefringence_at_long_wavelengths": 0.055, "birefringence_at_589_nm": 0.061, "abbe_number": 25, "onset_of_direct_absorption_at_1_per_μm_eV": 4.36, "onset_above_band_gap_eV": 0.08, "onset_of_direct_absorption_at_10_per_μm_eV": 5.3, "direct_absorption_at_589_nm_per_μm": 0, "efficiency_of_an_ideal_solar_cell_0.5_μm_thick_by_direct_absorption_percent": 0.0}, "structure": {"cell": {"a": 4.422, "c": 23.801}, "sites": [["Ac", "3a", 0, 0, 0], ["I", "3a", 0, 0, 0.238], ["I", "3a", 0, 0, 0.4287], ["F", "3a", 0, 0, 0.6667]], "relaxed_in": "r²SCAN+rVV10", "starting_structure": "a calculated one from the Alexandria database"}, "ground_state": {"method": "r²SCAN+rVV10", "program": "dft", "energy_above_hull_meV_per_atom": 0, "magnetic_order": "none"}, "notes_on_the_results": {"notes": ["Every transition is moved up by 0.54 eV, which makes the least direct gap 4.36 eV, as in HSE06. The band gap in HSE06 is 4.28 eV, and without phonons nothing is absorbed between the two.", "The transition across r²SCAN+rVV10's least direct gap, at Γ, is allowed: its Kane energy 2|p|²/m is 2.72 eV, as a mean over polarisations (2.2 across c and 3.7 along c). That is summed over the 3 transitions within about 0.03 eV of the lowest.", "The polarisations' onsets lie close together: their spread, from where one reaches 1 per μm to where all do, is 0.03 eV.", "Up to 11 eV, the mean ε₂, smoothed by 0.1 eV, has peaks of 10 at 7.3 eV and 2.9 at 10.3 eV.", "Spin–orbit coupling, which is left out, narrows the least direct gap by 0.40 eV, and may move the onsets by as much.", "The remaining notes are on the crystal's structure and ground state.", "The crystal's relaxation began in space group Cm with 4 atoms in the primitive cell, and ended within 0.03 Å of the higher symmetry of space group R3m."]}, "run_times": {"this_property": ["HSE06 single point with band energies (4 atoms, 50 k-points, bands at 4 k-points): 25 s on 16 vCPUs (Intel Xeon).", "r²SCAN+rVV10 single point with independent-particle optics, 2 runs (4 atoms, 144 k-points): 45 s (1 k-point for the optics, 24 empty bands) and 10 min (36 empty bands, k·p interpolation between the k-points) on 4 vCPUs (Intel Xeon).", "Together these used 51 vCPU-minutes."]}}